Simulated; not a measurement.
{"material": "amorphous Ge₃₆Si₂₇Te₂₁Se₁₆", "family": "selector and phase-change alloys", "design": {"base": "Ge", "second": "Te", "second_percent": 21, "third": "Si", "third_percent": 27, "fourth": "Se", "fourth_percent": 16}, "nominal_atomic_percent": {"Ge": 36.0, "Se": 16.0, "Si": 27.0, "Te": 21.0}, "method": "One cell of this glass, which learned potentials quenched from the melt and DFT then relaxed. One cell's values scatter about the glass's. The melts were cooled under a load, which was chosen to bring six trial glasses near their measured densities. So fast a quench leaves more disorder than a real glass has, and the composition may really crystallise or unmix. VASP then calculated the cells in r²SCAN+rVV10 at one k-point, without spin. A cell counts as relaxed if no force is over 0.15 eV/Å. A learned potential proposes how the ions follow a strain or a field, and directions in which it slides are pinned. That can leave one cell's modulus a fifth too high. The moduli are Voigt's averages, an upper bound. Neighbours are counted within 0.4 Å of the sum of their covalent radii but not across four-membered rings, and their means are over the atoms. The mean bond length averages each kind of bond's median. The formation energy is from the elements' crystals and molecules, whose runs had their own cutoff and k-meshes, with no correction. The electrons' responses are plain r²SCAN's. The spectrum is of independent electrons on a finer mesh, with the empty bands raised by HSE06's shift. Tauc's line is fitted where α is 100,000 to 400,000 per cm. The index is at 1550 nm, from that spectrum alone. The index leaves out the defects' absorption, below the Tauc gap or under 0.25 eV in r²SCAN. A nearly gapless cell's index can be a fifth from the others'.", "check_against_measurements": {"summary": "Against measurements on chalcogenide films and glasses, this method's mean error, and its root-mean-square error in a change, were: density 3% low and 4% (32 cases, and 1 with no value); Young's modulus 14% low and 20% (32 cases); index 7% high and 11% (18 cases); dielectric constant κ 4% high and 24% (8 cases, and 2 with no value); Tauc gap 22% low and 29% (27 cases). Over amorphous materials of all sorts, they were 1% high and 2% for 50 bond lengths, and 1% high and 13% for 53 coordination numbers. Between like materials the Tauc gap did no better than predicting no change. There were too few cases to judge dielectric constant κ. No formation energy or thermal conductivity was compared.", "properties": {"density": {"bar": "met", "least_change_taken_as_resolved": "10%"}, "Young's modulus": {"bar": "missed, with an error in a change of 20%, against a bar of 13% and 44% for predicting no change", "least_change_taken_as_resolved": "22%"}, "refractive index": {"bar": "missed, with an error in a change of 11%, against a bar of 3.5% and 22% for predicting no change", "least_change_taken_as_resolved": "13%"}, "mean bond length": {"bar": "missed, with an error in a change of 2.7% among films, against a bar of 2% and 22% for predicting no change", "least_change_taken_as_resolved": "4%"}, "mean coordination number": {"bar": "missed, with an error in a change of 13% (15% among films), against a bar of 10% and 69% for predicting no change", "least_change_taken_as_resolved": "17%"}}, "failed": {"Tauc gap, between like materials": "an error in a change of 29%, against a bar of 9% and 24% for predicting no change"}}, "atoms_in_the_cell": {"Ge": 36, "Se": 16, "Si": 27, "Te": 21}, "density_g_per_cm3": 4.549, "youngs_modulus_gpa": 46.275, "mean_coordination": 3.22, "mean_bond_length_angstrom": 2.478, "formation_energy_ev_per_atom": 0.013, "static_dielectric_constant": 15.978, "refractive_index": 3.857, "tauc_gap_ev": 0.767, "bulk_modulus_gpa": 32.001, "shear_modulus_gpa": 18.378, "electronic_dielectric_constant": 12.15, "hse06_gap_between_levels_at_gamma_ev": 0.746, "failures": [], "structure_from_the_learned_potential": {"cubic_cell_side_angstrom": 13.883, "positions_angstrom": {"Ge": [[3.162, 3.044, 4.655], [7.55, 1.446, 1.134], [13.659, 3.369, 2.427], [8.664, 1.083, 10.265], [0.774, 13.722, 3.784], [6.744, 6.299, 0.781], [8.709, 0.382, 3.176], [8.532, 9.758, 12.883], [6.632, 9.763, 11.297], [1.518, 1.792, 12.609], [13.03, 3.688, 8.409], [1.008, 6.765, 1.47], [9.116, 3.353, 7.191], [1.637, 9.007, 5.063], [2.937, 7.048, 5.883], [9.434, 4.598, 2.912], [11.689, 5.204, 13.591], [3.67, 13.474, 1.097], [5.568, 12.061, 0.286], [12.763, 4.212, 4.597], [2.673, 12.748, 5.165], [6.681, 11.014, 9.26], [0.08, 8.298, 3.258], [1.64, 4.284, 12.564], [6.059, 7.4, 10.846], [5.566, 2.167, 7.719], [13.43, 0.343, 12.577], [2.657, 1.829, 0.867], [11.69, 5.762, 11.127], [10.808, 7.271, 0.574], [3.927, 6.581, 12.236], [2.015, 2.139, 6.664], [5.364, 1.345, 11.411], [7.601, 10.793, 1.087], [10.393, 3.486, 4.885], [11.844, 1.921, 1.737]], "Se": [[2.726, 8.363, 9.399], [4.478, 13.481, 3.443], [1.034, 6.195, 7.033], [3.096, 10.561, 4.081], [4.568, 7.504, 0.821], [10.486, 11.389, 5.54], [6.065, 5.67, 4.63], [7.117, 8.88, 2.512], [11.155, 11.926, 11.016], [8.743, 8.052, 5.783], [0.868, 10.803, 10.838], [5.97, 6.843, 8.471], [6.939, 13.781, 13.14], [13.725, 13.695, 8.849], [10.284, 12.777, 0.232], [8.661, 2.874, 13.432]], "Si": [[9.262, 12.129, 2.193], [8.632, 10.265, 6.313], [12.248, 9.198, 0.204], [0.481, 4.03, 6.451], [1.634, 2.021, 3.007], [4.267, 8.137, 7.688], [5.863, 2.897, 2.088], [1.671, 10.296, 8.734], [10.356, 3.58, 0.884], [8.579, 7.438, 13.449], [7.052, 4.815, 2.714], [10.479, 10.537, 3.409], [9.129, 8.59, 3.605], [12.611, 10.188, 2.35], [5.153, 10.362, 7.504], [10.816, 1.42, 3.784], [10.955, 9.931, 12.219], [4.05, 3.784, 0.895], [10.341, 6.792, 2.839], [3.283, 5.861, 1.896], [13.346, 12.59, 10.815], [5.118, 1.801, 3.977], [12.332, 13.701, 0.756], [3.793, 5.428, 4.208], [12.25, 1.546, 9.175], [0.017, 4.808, 0.524], [13.713, 12.308, 2.075]], "Te": [[3.378, 12.053, 8.17], [6.379, 13.703, 9.29], [3.053, 0.066, 11.446], [11.601, 1.931, 11.554], [10.108, 0.896, 7.909], [9.112, 10.53, 8.702], [1.771, 11.745, 0.575], [12.202, 6.876, 4.632], [10.835, 5.058, 8.486], [4.45, 10.555, 12.399], [3.422, 3.275, 8.658], [7.214, 3.305, 9.493], [6.415, 11.157, 5.487], [12.622, 0.448, 5.306], [0.672, 8.336, 13.281], [13.879, 10.061, 6.869], [5.563, 4.522, 12.852], [8.41, 6.221, 11.253], [0.315, 5.136, 10.361], [11.747, 8.323, 10.443], [7.206, 1.216, 5.278]]}}, "structure_relaxed_by_dft": {"cubic_cell_side_angstrom": 13.874, "positions_angstrom": {"Ge": [[3.161, 3.012, 4.701], [7.549, 1.413, 1.126], [13.707, 3.321, 2.449], [8.643, 1.286, 10.236], [0.787, 13.642, 3.836], [6.763, 6.254, 0.782], [8.663, 0.35, 3.187], [8.516, 9.73, 12.933], [6.595, 9.746, 11.382], [1.508, 1.807, 12.587], [12.94, 3.87, 8.373], [1.02, 6.724, 1.435], [9.065, 3.62, 6.956], [1.796, 8.88, 4.783], [3.018, 7.038, 5.847], [9.433, 4.565, 2.951], [11.768, 5.159, 13.625], [3.719, 13.469, 1.188], [5.567, 12.009, 0.355], [12.794, 4.203, 4.599], [2.445, 12.209, 5.19], [6.757, 10.99, 9.329], [0.046, 8.214, 3.204], [1.667, 4.299, 12.476], [6.022, 7.387, 10.871], [5.48, 2.339, 7.701], [13.462, 0.271, 12.579], [2.655, 1.811, 0.865], [11.369, 5.464, 11.185], [10.842, 7.226, 0.6], [3.886, 6.657, 12.252], [1.962, 2.14, 6.687], [5.423, 1.337, 11.507], [7.581, 10.735, 1.158], [10.455, 3.393, 4.862], [11.861, 1.89, 1.744]], "Se": [[2.679, 8.455, 9.33], [4.453, 13.419, 3.534], [1.047, 6.267, 6.988], [3.09, 10.395, 3.56], [4.606, 7.519, 0.86], [10.505, 11.243, 5.645], [6.092, 5.66, 4.609], [7.1, 8.82, 2.582], [11.06, 11.937, 10.995], [8.706, 7.918, 5.791], [0.784, 10.838, 10.696], [5.885, 6.809, 8.495], [6.979, 13.703, 13.172], [13.635, 13.804, 8.804], [10.229, 12.763, 0.258], [8.658, 2.897, 13.466]], "Si": [[9.254, 12.079, 2.238], [8.651, 10.108, 6.391], [12.215, 9.208, 0.218], [0.505, 4.072, 6.459], [1.665, 1.936, 3.052], [4.28, 8.202, 7.684], [5.852, 2.822, 2.109], [1.78, 10.464, 8.663], [10.381, 3.594, 0.926], [8.61, 7.376, 13.444], [7.051, 4.749, 2.719], [10.494, 10.493, 3.47], [9.122, 8.538, 3.638], [12.619, 10.168, 2.377], [5.199, 10.425, 7.557], [10.81, 1.319, 3.768], [10.945, 9.921, 12.201], [4.066, 3.772, 0.913], [10.331, 6.761, 2.858], [3.311, 5.862, 1.918], [13.24, 12.628, 10.736], [5.094, 1.741, 4.004], [12.303, 13.647, 0.752], [3.819, 5.37, 4.21], [12.178, 1.7, 9.138], [0.074, 4.728, 0.534], [13.714, 12.295, 2.078]], "Te": [[3.559, 12.211, 8.341], [6.47, 13.709, 9.302], [3.062, 0.129, 11.35], [11.58, 1.947, 11.56], [10.025, 1.162, 7.848], [9.078, 10.075, 8.818], [1.687, 11.952, 0.373], [12.183, 6.835, 4.666], [10.84, 5.369, 8.031], [4.392, 10.529, 12.466], [3.332, 3.406, 8.643], [7.059, 3.412, 9.541], [6.532, 11.194, 5.572], [12.539, 0.229, 5.296], [0.67, 8.359, 13.267], [0.342, 10.306, 6.532], [5.514, 4.538, 12.827], [8.411, 6.19, 11.227], [0.136, 5.242, 10.427], [11.716, 8.182, 10.583], [7.189, 1.195, 5.315]]}}, "run_times": ["melt and quench on a learned NEP in LAMMPS, and an anneal on PET-MAD-S 1.6, 6 runs (100 atoms): 745 to 1,446 s each on 4 vCPUs (AMD EPYC, Intel Xeon).", "r²SCAN+rVV10 relaxation in VASP, 6 runs (100 atoms): 340 to 1,103 s each on 16 vCPUs (AMD EPYC, Intel Xeon).", "r²SCAN response to a field in VASP, 3 runs (100 atoms): 1,032 to 3,316 s each on 16 vCPUs (AMD EPYC, Intel Xeon).", "r²SCAN+rVV10 force constants in VASP, 3 runs (100 atoms): 511 to 651 s each on 16 vCPUs (AMD EPYC).", "r²SCAN+rVV10 elastic constants in VASP, 6 runs (100 atoms): 689 to 1,181 s each on 16 vCPUs (AMD EPYC, Intel Xeon).", "HSE06 levels in VASP, 4 runs (100 atoms): 140 to 189 s each on 16 vCPUs (AMD EPYC).", "r²SCAN optical spectrum in VASP, 4 runs (100 atoms): 350 to 716 s each on 16 vCPUs (AMD EPYC).", "r²SCAN response to a field in VASP, with no result: 86 s on 16 vCPUs (AMD EPYC)."]}